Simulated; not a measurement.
{"formula": "K2BiSbS4", "space_group": "P2/m", "property": "Mössbauer parameters", "of": {"nucleus": "121Sb"}, "method": {"name": "r²SCAN+rVV10", "program": "dft", "known_error": "In our tests its isomer shifts missed 16 measured ones by 0.5 mm/s on average, and its quadrupole couplings missed 83 measured ones of various elements, three of them Sb's, by 10% in the median."}, "notes": ["The parameters are for atoms at rest. Velocities are for the γ ray of 37.13 keV. The coupling is eQVzz, for the ground level's tabulated quadrupole moment Q of −543 mb (Stone, IAEA, INDC(NDS)-0833, 2021).", "The isomer shift is against InSb, from the density at the nucleus by a straight line that is fitted to the measured shifts of 16 sites. In our tests that line put InSb itself at +0.47 mm/s, and not at zero. How well it ranks similar crystals hasn't been tested.", "Spin–orbit coupling is left out, which can move the gradients at and beside Bi and Sb. In our tests it moved some heavy elements' by next to nothing, and Bi's in Bi₂Se₃ by over half.", "The remaining notes are on the crystal's structure and ground state.", "Without spin–orbit coupling, the gap in r²SCAN+rVV10 of a compound of Pb, Bi or Po can be far wider than the real one, as it is in PbTe and Bi₂Te₃.", "With spin–orbit coupling a gap in r²SCAN+rVV10 is usually too narrow, so it needn't be nearer the real one than the gap without."], "structure": {"cell": {"a": 7.036, "b": 4.063, "c": 7.709, "beta": 107.74}, "sites": [["K", "1a", 0, 0, 0], ["K", "1e", 0.5, 0.5, 0], ["Bi", "1f", 0, 0.5, 0.5], ["Sb", "1g", 0.5, 0, 0.5], ["S", "2m", 0.2429, 0, 0.7129], ["S", "2n", 0.2683, 0.5, 0.2897]], "relaxed_in": "r²SCAN+rVV10", "starting_structure": "a calculated one from the Alexandria database"}, "values": {"sites": {"Sb": {"isomer_shift_mm_per_s": -9.19, "quadrupole_coupling_mm_per_s": -0.48, "Vzz_1e21_V_per_m2": 1.1, "asymmetry": 0.23, "Vzz_axis": "at 55° to its shortest bond (to S)"}}}, "ground_state": {"method": "r²SCAN+rVV10", "program": "dft", "energy_above_hull_meV_per_atom": 33, "magnetic_order": "none"}, "notes_on_the_results": {"notes": ["By Löwdin's projections, Sb's valence shell holds 1.96 s and 2.23 p electrons, of which the p orbital along the axis of Vzz holds 0.74 electrons, and the two across it 0.74 each on average. These counts move charge from anions to cations, so they compare only between sites with like neighbours, and to about 0.03 electron. In our tests an imbalance of under 0.2 electron followed the gradient poorly. In a few test crystals an s electron was worth about −19 mm/s of shift, and a p electron +1."]}, "run_times": {"this_property": ["r²SCAN+rVV10 single point with electric field gradients (8 atoms, 200 k-points): 8 s on 4 vCPUs (AMD EPYC).", "r²SCAN+rVV10 single point (8 atoms, 200 k-points): 35 s on 4 vCPUs (Intel Xeon).", "Together these used 2.9 vCPU-minutes."]}}